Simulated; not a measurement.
{"material": "amorphous In₅₅Ga₁₇Zn₁₇Si₁₁ oxide", "nominal_atomic_percent": {"Ga": 6.88, "In": 22.27, "O": 59.51, "Si": 4.45, "Zn": 6.88}, "how_its_cells_were_made": "The learned potential PET-MAD-S 1.6 cooled 6 melts of about 102 atoms (starting temperature 3100 to 3400 K) at 68 to 76 K/ps, with its pressure corrected to DFT's, to 45% of their starting temperature, and then to 300 K in a few ps. VASP, in r²SCAN+rVV10 without spin, then relaxed each glass's atoms and volume at 0 K. Springs kept the hot anions from pairing. So fast a quench leaves more disorder than a real glass has, and the composition may really crystallise or unmix.", "cell": "Number 1 of 6. One cell's values scatter about the glass's.", "atoms_in_the_cell": {"Ga": 7, "In": 23, "O": 60, "Si": 4, "Zn": 7}, "structure": {"method": "A learned potential's quench, last relaxed in r²SCAN+rVV10 by our DFT code.", "cubic_cell_side_angstrom": 10.807, "positions_angstrom": {"Ga": [[3.62, 7.87, 0.92], [6.72, 7.73, 0.61], [7.09, 5.96, 8.71], [4.9, 6.12, 3.14], [2.3, 2.47, 10.33], [3.8, 6.11, 6.14], [3.07, 1.02, 7.75]], "In": [[0.15, 7.21, 6.74], [9.02, 10.0, 6.13], [6.45, 7.91, 5.89], [0.68, 1.25, 5.55], [8.95, 7.23, 3.52], [5.72, 0.57, 5.8], [8.12, 2.39, 7.21], [2.2, 4.59, 1.69], [1.54, 6.66, 3.97], [1.3, 9.95, 0.34], [10.34, 2.04, 1.54], [6.84, 4.68, 5.17], [4.87, 3.64, 7.66], [3.42, 9.08, 5.34], [10.09, 4.25, 4.46], [4.76, 0.29, 0.15], [1.61, 4.08, 7.2], [6.7, 9.65, 3.06], [2.37, 5.79, 9.58], [10.09, 4.71, 9.65], [10.62, 1.41, 8.83], [5.4, 2.71, 2.41], [9.0, 10.03, 0.86]], "O": [[8.9, 3.74, 0.76], [8.0, 6.28, 0.65], [4.74, 1.27, 4.01], [4.42, 7.76, 6.82], [2.37, 6.81, 1.8], [0.07, 7.88, 2.85], [7.77, 0.79, 5.1], [5.97, 2.07, 0.45], [6.31, 4.28, 9.06], [10.53, 10.48, 4.79], [6.15, 7.23, 9.68], [0.72, 5.54, 0.12], [6.38, 4.5, 1.57], [3.77, 1.65, 9.39], [9.6, 2.26, 3.52], [3.98, 10.65, 6.68], [10.54, 8.63, 10.74], [1.35, 2.8, 1.1], [3.23, 9.66, 0.85], [8.54, 3.9, 5.84], [7.02, 2.87, 3.69], [7.95, 9.4, 9.81], [0.81, 4.87, 3.17], [3.2, 7.62, 9.93], [5.48, 9.46, 4.71], [3.65, 1.38, 1.81], [8.89, 6.22, 8.89], [8.65, 5.19, 2.99], [8.07, 8.68, 4.74], [1.57, 8.15, 5.51], [0.29, 3.19, 5.94], [5.35, 9.96, 9.21], [9.58, 0.95, 7.11], [5.16, 7.08, 1.57], [5.96, 9.58, 1.1], [1.08, 3.29, 9.1], [1.35, 0.81, 10.07], [2.22, 2.0, 4.08], [1.35, 0.64, 7.42], [6.8, 6.15, 6.89], [4.81, 4.59, 5.63], [9.37, 1.07, 10.75], [3.39, 4.18, 10.71], [3.2, 2.67, 6.81], [0.75, 5.82, 8.14], [2.22, 5.26, 5.54], [7.22, 0.99, 8.82], [6.15, 2.41, 6.64], [7.84, 0.56, 2.51], [10.16, 6.32, 5.06], [4.03, 4.39, 2.95], [0.05, 10.72, 1.86], [9.9, 8.72, 7.52], [7.04, 9.71, 7.21], [8.08, 8.47, 1.95], [6.47, 6.45, 4.1], [2.66, 10.26, 3.67], [3.52, 5.26, 7.92], [9.11, 3.04, 8.92], [3.73, 7.03, 4.3]], "Si": [[3.25, 0.95, 3.36], [6.92, 10.22, 8.79], [8.09, 1.63, 3.73], [7.98, 4.91, 1.5]], "Zn": [[5.36, 4.02, 10.72], [7.77, 2.22, 10.34], [0.37, 7.14, 1.1], [4.67, 8.15, 8.75], [0.68, 9.67, 3.42], [3.2, 3.61, 4.75], [9.32, 8.08, 9.23]]}}, "density": {"method": "The volume that VASP's r²SCAN+rVV10 gave after the learned potential's quench.", "known_error": "It was 4% from the measured density (root mean square) in 45 oxide glasses and dense films.", "g_per_cm3": 6.13}, "thermal_conductivity": {"method": "Calculated by the harmonic theory of Allen and Feldman, in r²SCAN+rVV10 without spin, by our plane-wave PAW DFT code. That relaxed the cell's atoms again at its volume, to 0.003 eV/Å, and found its force constants by perturbation theory, at 500 eV and Γ. They were interpolated to 4×4×4 wavevectors, with the long-ranged forces of the Born charges. A mode's diffusivity sums its couplings to the others by the heat flux, and we gave that sum's delta function a Gaussian's standard deviation of 1 meV, which is four spacings of the lower half of the modes. The modes have Bose–Einstein statistics, and the structure is frozen at every temperature. Anharmonicity, the long free paths of sound waves, any electrons' heat and a film's interfaces are left out.", "known_error": "It usually reads low, and it failed its check on films. For about 55 bulk oxide glasses at room temperature, it gave a median 0.8 of the measured value, and 0.65 to 1.1 for eight in ten. About a quarter of those were measured as diffusivities, which we multiplied by our own heat capacities. For 19 oxide and nitride films the median was 0.8 too, but that range was 0.5 to 1.6, and it predicted the changes between one laboratory's films no better than assuming none. In–Zn and In–Ga–Zn oxides read 0.45 to 0.75, and no oxide of Hf or Zr could be checked. Other temperatures are nearly unchecked, and the cold values can be much lower still, as Si₃N₄'s was at 100 K.", "at_300_k_w_per_m_k": 0.725, "along_x_y_and_z_at_300_k_w_per_m_k": [0.714, 0.736, 0.725], "by_temperature_w_per_m_k": {"100 K": 0.421, "150 K": 0.547, "200 K": 0.63, "250 K": 0.686, "300 K": 0.725, "400 K": 0.773, "500 K": 0.799, "600 K": 0.814}}, "dielectric_response": {"method": "Perturbation theory in r²SCAN+rVV10 by our DFT code, on a shifted 2×2×2 mesh, with the ions' part from the harmonic modes at Γ. One soft mode can dominate that part in a cell.", "known_error": "These weren't themselves checked against measurements. In 356 oxide cells both constants were a median 2% above those of a method in VASP, whose static constant erred by about 25% against measured oxides. That one was 1.6 to 1.8 times too high for five of nine films with much La or Zr, and only 0.4 to 0.6 of the four highest measured constants, those of Nb₂O₅, SrTa₂O₆, LaLuO₃ and a bismuth borate.", "electronic_dielectric_constant": 4.04, "static_dielectric_constant": 14.2, "mean_born_charges_e": {"Ga": 2.95, "In": 3.24, "O": -2.06, "Si": 3.27, "Zn": 2.19}}, "run_times": ["r²SCAN+rVV10 relaxation, perturbation theory with a field and Allen–Feldman sums in our DFT code (101 atoms): 651 s on 16 vCPUs (AMD EPYC)."]}